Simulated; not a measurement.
{"formula": "TaPd", "space_group": "P4/nmm", "property": "dilute substitutional solute", "of": {"solute": "Mn"}, "method": {"name": "r²SCAN supercell, relaxed in a fixed cell and corrected for its strain", "program": "dft", "known_error": "In pure non-magnetic metals, plain r²SCAN missed 22 measured heats of solution by 0.13 eV on average and up to 0.5, 32 changes of volume by 0.6 Å³ and up to 3.8, with transition metals' the worst, and 18 bindings with a vacancy by 0.07 eV and up to 0.2, and all three heats at saturation were 0.3 to 0.7 eV too high; no compound was checked."}, "notes": ["One atom of Mn took the place of one of Ta or Pd in a supercell of 48 atoms that repeats every 9.5 Å, and the atoms were relaxed in the fixed cell. Each of two unlike sites was calculated.", "The values leave out spin–orbit coupling."], "structure": {"origin_choice": 2, "cell": {"a": 3.287, "c": 6.068}, "sites": [["Ta", "2c", 0.25, 0.25, 0.1446], ["Pd", "2c", 0.25, 0.25, 0.6307]], "relaxed_in": "r²SCAN", "starting_structure": "a calculated one from the Materials Project"}, "values": {"replaces": "Ta", "heat_of_solution_from_its_element_eV": 0.2, "chemical_potential_of_the_replaced_atom_for_that_heat_from_its_element_eV": -0.13, "heat_of_solution_at_saturation_eV": 0.67, "change_of_volume_Å3_per_solute_atom": -2.4, "solute_moment_μB": 4.0}, "ground_state": {"method": "r²SCAN", "program": "dft", "energy_above_hull_meV_per_atom": 0, "magnetic_order": "none"}, "notes_on_the_results": {"notes": ["Its heat of solution on Ta is 0.20 eV, counted from antiferromagnetic δ-Mn (space group Im-3m, lower in r²SCAN than its usual form). That is for the growth of the host that favours the solute most, with a chemical potential, counted from the element at 0 K, of −0.13 eV for Ta, in equilibrium with solid TaPd₂ from the Materials Project. The heat would be 0.42 eV on Pd, in the growth that favours each. So those differences needn't be site preferences. The Mn prefers the site of Ta to that of Pd by 0.29 eV where the host is grown poorest in Ta, and the site of Ta to that of Pd by 0.14 eV where it is poorest in Pd. At saturation the heat on Ta is 0.67 eV, with chemical potentials, counted from the elements at 0 K, of −0.40 eV for Mn and −0.05 eV for Ta, in equilibrium with solid MnPd from the Materials Project. The higher the heat at saturation, the less dissolves.", "With the Mn on Ta, relaxing moves the nearest atoms: 6 Pd by 0.01 Å outwards on average; 4 Ta by 0.02 Å inwards. The Mn ends 0.02 Å off the site, and as nearest neighbours has 6 Pd at 2.69 to 3.15 Å and 4 Ta at 2.90 Å. By the cell's stress and the host's bulk modulus, each atom of Mn would shrink the crystal by 2.4 Å³, or 15% of a mean atom's volume. The Mn has a moment of 4.01 μB. A real solute's may fluctuate or be screened, which this calculation can't show, and its size and heat depend on it. The cell has a net moment of 4.61 μB, along the solute's.", "On Pd the Mn would change the volume by −1.0 Å³, has a moment of 3.24 μB, and has 6 Ta at 2.68 to 3.06 Å and 4 Pd at 2.77 Å.", "No site between the atoms was calculated. Each cell was relaxed again after the Mn had been pushed 0.3 Å off its place, so that no symmetry could hold it. That gained no more than 0.02 eV. A lower form may still have been missed. Zero-point motion and the entropy of vibrations are left out."]}, "run_times": {"this_property": ["Choice of a supercell: 3 s on 16 vCPUs (AMD EPYC).", "r²SCAN single point (4 atoms, 2,160 k-points): 37 s on 4 vCPUs (AMD EPYC 9R45).", "r²SCAN single point, 6 runs: from 19 s (4 atoms, 2,160 k-points) to 4.9 min (48 atoms, 180 k-points, spin-polarised) on 16 vCPUs (AMD EPYC), summing to 12 min.", "r²SCAN relaxation in a fixed cell, 8 runs (48 atoms, 24 k-points): from 34 s (4 steps) to 3.0 min (spin-polarised, 5 steps) on 16 vCPUs (AMD EPYC), summing to 14 min.", "Together these used 6.9 vCPU-hours.", "Its runs, timed or not, include those on the perfect crystal, but not any shared ones behind its elements' energies and its competing phases."]}}